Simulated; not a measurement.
{"formula": "NbVO5", "space_group": "Pnma", "property": "core-level shift in X-ray photoemission", "of": {"line": "O 1s", "reference": "IrO₂, in space group 136"}, "method": {"name": "r²SCAN without spin–orbit coupling, with a core electron taken out of one atom in a supercell of 56 atoms, and the valence electrons relaxed (ΔSCF). Our own script subtracts the reference crystal's result", "program": "VASP 6.6.1, with our DFT code and pydefect 0.10.1 for a charged supercell's images", "known_error": "In our tests on 16 lines of oxides with a gap, 11 shifts were 0.4 to 1.5 eV above the measured ones, by 1.1 on average, and the others, which were Ti's and those of the narrow-gap Bi₂O₂Se, were up to 0.8 below them."}, "notes": ["The hole leaves the supercell charged. The screening part includes a correction of +0.42 eV for its periodic images, with the electrons' permittivity of 4.7 to 4.9 that our DFT code gives in r²SCAN.", "Counted from the valence band's top, as the known error's measurements of such crystals are too, a shift tells as much of that top as of the atom's charge. Counted from the Fermi level, as most spectra are, the line would lie higher by up to that top's real distance from the conduction band. The top is r²SCAN's, whose error differs between kinds of state, so a small shift between two crystals with unlike tops may be the functional's.", "The sites of O are numbered as the structure lists them, and a value without a site is the mean over its atoms.", "A positive shift is a higher binding energy than the reference's. The initial-state part is from the level's depth in the ground state, and the screening part is positive where the hole is screened less well than in the reference. Satellites, vibrations and surfaces are left out.", "The level's depth is from the crystal's own cell, and the screening part from two runs of the supercell with the same settings, with the hole and without. There the hole's atom is a species of its own, and the others may have softer PAW files.", "The reference was calculated at its measured structure.", "The remaining notes are on the crystal's structure and ground state.", "In our tests on thirteen oxides of pentavalent V, the gap in r²SCAN was from 13% narrower than the measured one to 30% wider, and more often wider."], "values": {"binding_energy_from_the_valence_band_top_eV": 527.87, "binding_energy_shift_eV": -2.13, "initial_state_part_eV": -3.19, "screening_part_eV": 1.06, "binding_energy_from_the_valence_band_top_by_site_eV": {"O1": 527.8, "O2": 527.92, "O3": 527.92, "O4": 527.86}, "binding_energy_shift_by_site_eV": {"O1": -2.2, "O2": -2.08, "O3": -2.08, "O4": -2.14}, "initial_state_part_by_site_eV": {"O1": -3.27, "O2": -3.13, "O3": -3.15, "O4": -3.21}, "screening_part_by_site_eV": {"O1": 1.07, "O2": 1.04, "O3": 1.07, "O4": 1.07}, "counted_from": "the valence band's top", "reference_counted_from": "the Fermi level"}, "structure": {"cell": {"a": 11.901, "b": 5.557, "c": 6.983}, "sites": [["Nb", "4c", 0.0588, 0.25, 0.1564], ["V", "4c", 0.346, 0.25, 0.9704], ["O", "4a", 0, 0, 0], ["O", "4c", 0.2045, 0.25, 0.0285], ["O", "4c", 0.4235, 0.25, 0.1773], ["O", "8d", 0.1237, 0.5012, 0.3425]], "relaxed_in": "r²SCAN", "starting_structure": "a calculated one from the Materials Cloud three-dimensional crystals database, as copied in the data set Massive Atomic Diversity"}, "ground_state": {"method": "r²SCAN", "program": "our DFT code", "energy_above_hull_meV_per_atom": 0, "magnetic_order": "none"}, "run_times": {"this_property": ["Our DFT code, r²SCAN DFPT permittivity and Born charges with their ground state (28 atoms, 48 k-points, further k-points of its own for the field's response): 26 s on 16 vCPUs (AMD EPYC).", "pydefect, image-charge correction: 1 s on 4 vCPUs (AMD EPYC).", "Its runs, timed or not, include those on its reference."]}}